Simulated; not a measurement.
{"formula": "Li2B3O4F3", "space_group": "P2_12_12_1", "property": "electronic permittivity and Born charges", "method": {"name": "HSE06 perturbation theory, with the ions held, on the structure from r²SCAN", "program": "dft", "known_error": "In our tests of HSE06 on 19 crystals without moments, the electronic permittivity was typically 2% from the measured one, and at worst 35% too low."}, "notes": ["The indices and the reflectance, at normal incidence, hold well below the gap and above the vibrations, and the polarisability is by Clausius and Mossotti's relation. A single permittivity is a mean over directions, and the single index and the reflectance follow from the mean electronic permittivity. The principal indices are listed lowest first, and the birefringence is their spread.", "Tensors have x along a and y in the plane of a and b, and a Born tensor is that of the atom at its site's listed position, with a row for each direction of the field. An element's sites are numbered in the structure's order.", "The structure's stability wasn't tested in HSE06.", "The remaining notes are on the crystal's structure and ground state.", "The gap in r²SCAN is typically 20 to 30% too narrow, by our tests."], "values": {"electronic_permittivity": 1.99, "refractive_index": 1.41, "principal_refractive_indices": [1.363, 1.426, 1.44], "birefringence": 0.077, "reflectance_below_the_gap": 0.029, "electronic_polarisability_Å3_per_formula_unit": 7.7, "electronic_permittivity_tensor": [[1.86, 0, 0], [0, 2.07, 0], [0, 0, 2.03]], "born_charges_e": [{"site": "Li1", "mean": 1.08, "tensor": [[0.97, 0, 0.03], [-0.03, 1.14, 0.02], [-0.06, 0.09, 1.12]]}, {"site": "Li2", "mean": 1.07, "tensor": [[1.14, 0.02, 0.05], [0.06, 0.97, 0.07], [0.15, 0.12, 1.09]]}, {"site": "B1", "mean": 2.02, "tensor": [[0.78, 0.2, -0.22], [0.14, 2.7, 0.5], [-0.34, 0.27, 2.56]]}, {"site": "B2", "mean": 2.34, "tensor": [[2.1, 0.09, 0.02], [0.03, 2.75, 0.08], [0.12, -0.25, 2.15]]}, {"site": "B3", "mean": 2.31, "tensor": [[2.15, -0.02, -0.07], [-0.09, 2.29, 0.02], [-0.21, 0.03, 2.5]]}, {"site": "O1", "mean": -1.49, "tensor": [[-1.08, 0.2, 0.23], [0.21, -1.8, -0.26], [0.22, -0.3, -1.58]]}, {"site": "O2", "mean": -1.42, "tensor": [[-0.71, 0.02, 0.26], [0.02, -1.43, 0.2], [0.32, 0.13, -2.12]]}, {"site": "O3", "mean": -1.55, "tensor": [[-0.89, -0.22, 0.03], [-0.19, -2.14, -0.8], [0.1, -0.73, -1.61]]}, {"site": "O4", "mean": -1.47, "tensor": [[-0.68, -0.21, -0.01], [-0.16, -2.31, -0.33], [0.02, -0.22, -1.4]]}, {"site": "F1", "mean": -0.96, "tensor": [[-0.93, 0.16, -0.37], [0.15, -0.77, 0.2], [-0.41, 0.24, -1.18]]}, {"site": "F2", "mean": -0.94, "tensor": [[-1.34, 0.13, -0.34], [0.12, -0.68, 0.06], [-0.41, 0.08, -0.82]]}, {"site": "F3", "mean": -0.98, "tensor": [[-1.51, -0.21, 0.2], [-0.21, -0.74, 0.09], [0.23, 0.04, -0.7]]}]}, "structure": {"cell": {"a": 4.848, "b": 8.741, "c": 12.287}, "sites": [["Li", "4a", 0.0856, 0.1457, 0.1031], ["Li", "4a", 0.1697, 0.208, 0.5706], ["B", "4a", 0.0181, 0.921, 0.2689], ["B", "4a", 0.0877, 0.1809, 0.3401], ["B", "4a", 0.0934, 0.4684, 0.0381], ["O", "4a", 0.0296, 0.626, 0.0582], ["O", "4a", 0.0441, 0.3662, 0.1293], ["O", "4a", 0.0445, 0.8271, 0.1812], ["O", "4a", 0.0584, 0.0736, 0.2511], ["F", "4a", 0.0651, 0.9163, 0.5537], ["F", "4a", 0.126, 0.5477, 0.5046], ["F", "4a", 0.1208, 0.7915, 0.854]], "relaxed_in": "r²SCAN", "starting_structure": "a calculated one from the Materials Project"}, "ground_state": {"method": "r²SCAN", "program": "dft", "energy_above_hull_meV_per_atom": 0, "magnetic_order": "none"}, "run_times": {"this_property": ["HSE06 single point (48 atoms, 6 k-points): 18 s on 16 vCPUs (AMD EPYC).", "HSE06 DFPT permittivity and Born charges with their ground state (48 atoms, 6 k-points, further k-points of its own for the field's response): 4.1 min on 16 vCPUs (Intel Xeon).", "Together these used 70 vCPU-minutes."]}}